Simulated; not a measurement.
{"formula": "Y4In3", "space_group": "R-3", "property": "electric field gradients and quadrupole couplings", "method": {"name": "r²SCAN", "program": "dft", "known_error": "In our tests on 74 crystals, none a known magnet or with a U, 83 quadrupole couplings lay typically 10% from the measured ones, but small ones can be far off, and in four salts with nearly degenerate d orbitals Fe's Mössbauer splittings were mostly 1.6 to 3 times too large."}, "notes": ["The gradients are for atoms at rest. Vzz is the tensor's principal value of largest size. A coupling is the size of eQVzz/h, for the isotope's tabulated quadrupole moment Q (Stone, IAEA, INDC(NDS)-0833, 2021). A site's number counts its element's sites in the structure's order.", "Spin–orbit coupling is left out, which can move the gradients at and beside In. In our tests it moved some heavy elements' by next to nothing, and Bi's in Bi₂Se₃ by over half.", "The gradients are those of the magnetic state, whose order, uneven filling of the orbitals or slight distortion can give a site a gradient or an asymmetry that the structure's symmetry forbids. Where it makes a site's atoms differ, the largest is given. An NQR line leaves out the hyperfine field of that order, which would split it.", "The remaining notes are on the crystal's structure and ground state.", "r²SCAN can give a metal moments that are too large, or that the real one lacks, and can choose the wrong order."], "caution": "Some of these results are doubtful; see the notes after them.", "structure": {"cell": {"a": 14.186, "c": 6.623}, "sites": [["Y", "3a", 0, 0, 0], ["Y", "3b", 0, 0, 0.5], ["Y", "18f", 0.0529, 0.2516, 0.1802], ["In", "18f", 0.049, 0.225, 0.7007]], "relaxed_in": "r²SCAN", "starting_structure": "a calculated one from the Alexandria database"}, "values": {"sites": {"Y1": {"Vzz_1e21_V_per_m2": 1.41, "asymmetry": 0.0}, "Y2": {"Vzz_1e21_V_per_m2": 0.37, "asymmetry": 0.0}, "Y3": {"Vzz_1e21_V_per_m2": 1.63, "asymmetry": 0.98}, "In": {"Vzz_1e21_V_per_m2": 6.11, "asymmetry": 0.65, "Vzz_axis": "at 65° to its shortest bond (to Y)", "isotope": "115In", "quadrupole_coupling_size_MHz": 114, "highest_NQR_line_MHz": 18.3}}}, "ground_state": {"method": "r²SCAN", "program": "dft", "energy_above_hull_meV_per_atom": 55, "magnetic_order": "antiferromagnetic"}, "notes_on_the_results": {"notes": ["By Löwdin's projections, In's p orbital along the axis of Vzz holds 0.77 electrons, and the two across it 0.87 each on average. These counts move charge from anions to cations, so they compare only between sites with like neighbours, and to about 0.03 electron. In our tests an imbalance of under 0.2 electron followed the gradient poorly.", "At Y1, Y2 and Y3, a coarser mesh of k-points may change the gradient by up to a quarter, or by 0.04 × 10²¹ V/m² where it is small.", "Where the asymmetry is near 1, Vzz's sign and axis say little."]}, "run_times": {"this_property": ["r²SCAN single point with electric field gradients, 2 runs (28 atoms, spin-polarised): 80 s (100 k-points) and 90 s (162 k-points) on 16 vCPUs (AMD EPYC).", "r²SCAN single point (28 atoms, 128 k-points, spin-polarised): 1.9 min on 16 vCPUs (AMD EPYC).", "Together these used 77 vCPU-minutes."]}}